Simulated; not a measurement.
{"formula": "AgCuCdGeSe4", "space_group": "I-4", "property": "point defect", "of": {"defect": "N on Se's site"}, "method": {"name": "HSE06 supercell at one k-point, with the atoms held where r²SCAN+rVV10 left them after a search in PBEsol, and corrected for its size", "program": "VASP 6.6.1, with our DFT code for the band gap and the permittivities, our DFT code for the step to the valence-band top, and pydefect 0.10.1 for the correction", "known_error": "Only two deep acceptors' levels were checked, which were 0.06 and 0.13 eV deeper than measured. Any check of this hybrid's levels against measurement, here or in the notes, used r²SCAN's step from the supercell's highest filled level to the valence-band top. None was repeated with the hybrid's own step, which is used here. That step is calculated in our DFT code, and is taken to be the same in VASP."}, "notes": ["Only the nearest neighbours are listed, so longer bonds may be left out.", "The remaining notes are on the crystal's structure and ground state.", "r²SCAN+rVV10 puts Cu's and Ag's filled d levels too high, so such a compound's gap is typically 0.6 to 1.1 eV too narrow, and can close."], "caution": "Some of these results are doubtful; see the notes after them.", "structure": {"cell": {"a": 5.863, "c": 11.303}, "sites": [["Ag", "2a", 0, 0, 0], ["Cu", "2b", 0, 0, 0.5], ["Cd", "2c", 0, 0.5, 0.25], ["Ge", "2d", 0, 0.5, 0.75], ["Se", "8g", 0.2134, 0.2544, 0.6222]], "relaxed_in": "r²SCAN+rVV10", "starting_structure": "a calculated one from the Open Quantum Materials Database"}, "values": {"host_band_gap_eV": 0.81, "stable_charges": [0, -1], "transition_levels": [{"charges": "0/-1", "above_valence_band_eV": null, "below_conduction_band_eV": null}]}, "ground_state": {"method": "r²SCAN+rVV10", "program": "our DFT code", "energy_above_hull_meV_per_atom": 13, "magnetic_order": "none"}, "notes_on_the_results": {"notes": ["Charges from +1 to −1 were calculated, in a supercell of 48 atoms whose images lie 10.9 Å apart. There, at one mean-value k-point, away from Γ, VASP relaxed ten defect structures with PBEsol, and then, with r²SCAN+rVV10, the best at each charge that the defect held. A relaxation stops, often at its first step in the second functional, once it is predicted to gain under 4 meV more in the first or 8 meV in the second, and that gain is counted. One that runs out of steps may have up to 50 meV left. The size correction (after Kumagai and Oba) uses a static permittivity of 11.8 to 12.9 by axis, from our DFT code's perturbation theory with r²SCAN. That functional gives this crystal a direct gap of only 0.16 eV, so the permittivity is a rough one, from a coarse k-mesh that avoids the points of high symmetry.", "VASP then ran HSE06 on two of the defect's structures and on the perfect cell, with the atoms held. Those are the states that were stable in r²SCAN or might become so, and the hybrid hasn't tested any other charge. The valence-band top is the perfect cell's highest level, moved by HSE06's own step from its k-point to the true top, and the gap of 0.8 eV is HSE06's by our DFT code. The step from the perfect cell's highest filled level to the valence-band top is 0.14 eV, by two HSE06 runs in our DFT code on r²SCAN+rVV10's structures: the perfect supercell at its one k-point, and the crystal's own cell on a k-mesh. Having only one k-point shifts that level, usually downwards through the exact exchange, and counting the step from it cancels that error.", "A carrier is widely spread in the hybrid. In so small a cell its exchange with itself and the size correction then make its level too deep, so that isn't settled. In our tests such acceptors came out 0.15 to 0.35 eV deeper than measured.", "As the Fermi level rises through the gap, the defect's charge goes from 0 to −1. (0/−1) isn't settled, and came out 0.08 eV above the valence-band top and 0.73 eV below the conduction-band bottom. No positive state was found to be stable in the gap.", "Counting from the valence-band top, the study from r²SCAN+rVV10's energies, in the same gap, has (0/−1) shallow, about 0.051 eV from the valence-band top by a hydrogen-like model.", "At a charge of −1, it has 1 Ge at 1.82 Å, 1 Cu at 1.94 Å, 1 Ag at 2.21 Å and 1 Cd at 2.23 Å, where Se had 1 Cu at 2.39 Å, 1 Ge at 2.39 Å, 1 Ag at 2.61 Å and 1 Cd at 2.67 Å, and lies 0.3 Å off the site. At a charge of 0, with one unpaired electron, it has 1 Ge at 1.82 Å, 1 Cu at 1.94 Å, 1 Ag at 2.21 Å and 1 Cd at 2.23 Å, where Se had 1 Cu at 2.39 Å, 1 Ge at 2.39 Å, 1 Ag at 2.61 Å and 1 Cd at 2.67 Å.", "At a charge of 0 a carrier has a wide orbital, which in so small a cell gains up to 0.11 eV too much by exchange with itself, so it may be bound that much less."]}, "run_times": {"this_property": ["Our DFT code, r²SCAN single point, 2 runs (8 atoms): 11 s (4×4×4 k-mesh) and 22 s (200 k-points) on 4 vCPUs (AMD EPYC).", "Our DFT code, r²SCAN single point with band energies, 3 runs (8 atoms): from 16 s (128 k-points, bands at 3 k-points) to 35 s (128 k-points, bands at 97 k-points) on 4 vCPUs (AMD EPYC), summing to 67 s.", "Our DFT code, HSE06 single point with band energies, 2 runs (8 atoms, 75 k-points): 71 s (bands at 3 k-points) and 2.5 min (bands at 1 k-point) on 16 vCPUs.", "Our DFT code, HSE06 single point (8 atoms, 75 k-points): 42 s on 16 vCPUs (AMD EPYC).", "Our DFT code, r²SCAN DFPT permittivity and Born charges with their ground state (8 atoms, 4×4×4 k-mesh): 3.6 min on 16 vCPUs (AMD EPYC).", "Our DFT code, r²SCAN DFPT Γ-point phonons with their ground state (8 atoms, 4×4×4 k-mesh): 11 min on 16 vCPUs (AMD EPYC).", "pydefect, finite-size charge corrections, 10 runs: 2 to 3 s each on 4 vCPUs (AMD EPYC), summing to 25 s.", "Our DFT code, HSE06 single point of the perfect supercell for the step to the valence-band top (48 atoms, 1 k-point): 14 s on 16 vCPUs (Intel Xeon).", "Our DFT code, HSE06 single point with band edges for the step to the valence-band top (8 atoms, 125 k-points): 32 s on 16 vCPUs (Intel Xeon).", "Its runs, timed or not, include those on the perfect crystal, and the semilocal search for the defect's structures."]}}